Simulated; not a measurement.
{"formula": "TiZn2", "space_group": "P6_3/mmc", "property": "core-level shift in X-ray photoemission", "of": {"line": "Ti 2p", "reference": "titanium, in space group 194"}, "method": {"name": "r²SCAN without spin–orbit coupling, with a core electron lifted to the Fermi level on one atom in a supercell of 36 atoms, and the valence electrons relaxed (ΔSCF), with collinear spins in the supercells of both the crystal and the reference. Our own script subtracts the reference crystal's result", "program": "VASP 6.6.1", "known_error": "Our only tests on magnets were ten lines of Fe, Co, Ni, NiO, Co₃Sn₂S₂, CuBi₂O₄ and VN (to which r²SCAN gives moments), of which divalent Cu's lay 1.5 eV below the measured one, and the others from 0.7 below to 0.4 above, while in ionic oxides without moments most lines were about 1 eV too high. Those tests allowed no spin in the references, or in crystals without moments."}, "notes": ["A positive shift is a higher binding energy than the reference's. The initial-state part is from the level's depth in the ground state, and the screening part is positive where the hole is screened less well than in the reference. Satellites, vibrations and surfaces are left out.", "The reference was calculated at its measured structure.", "The remaining notes are on the crystal's structure and ground state.", "r²SCAN can give a metal moments that are too large, or that the real one lacks, and can choose the wrong order."], "structure": {"cell": {"a": 5.022, "c": 8.108}, "sites": [["Ti", "4f", "1/3", "2/3", 0.0654], ["Zn", "2a", 0, 0, 0], ["Zn", "6h", 0.8287, 0.6574, 0.25]], "relaxed_in": "r²SCAN", "starting_structure": "a measured one from the Crystallography Open Database"}, "values": {"binding_energy_from_the_fermi_level_eV": 453.8, "binding_energy_shift_eV": 0.0, "initial_state_part_eV": 0.12, "screening_part_eV": -0.11, "counted_from": "the Fermi level", "reference_counted_from": "the Fermi level"}, "ground_state": {"method": "r²SCAN", "program": "our DFT code", "energy_above_hull_meV_per_atom": 0, "magnetic_order": "ferromagnetic"}, "notes_on_the_results": {"notes": ["The spins were started in the crystal's ferromagnetic order. The calculated moment on Ti, if it is real, would split the line into a multiplet. That is left out, since the level is averaged over both spins, so a spectrum's tallest peak may lie elsewhere. The hole changes its atom's valence moment from 1.1 to 2.6 μB. A real line then has satellites, and this is the energy of its best screened part.", "In the reference, the hole changes its atom's moment from 0.0 to 2.2 μB, which is part of the screening there.", "The level's depth is from the crystal's own cell, and the screening part from two runs of the supercell with the same settings, with the hole and without. There the hole's atom is a species of its own, and the others may have softer PAW files. In the reference, the hole's atom was started with 2 μB, which lasts only with the hole, and the energy with the hole was minimised directly, since mixing can lose that moment. A moment can lower a hole's energy by tenths of an eV, so this shift shouldn't be set beside one that was calculated without spin. No other start or filling of the orbitals was tried. With the hole, the reference's other atoms take moments of up to 0.4 μB, so its energy may depend somewhat on the supercell's size."]}, "run_times": {"this_property": ["VASP, r²SCAN ground state with its core levels, 2 runs: 37 s (2 atoms, 6,776 k-points) and 6.8 min (12 atoms, 600 k-points, spin-polarised) on 16 vCPUs (AMD EPYC).", "VASP, r²SCAN ΔSCF core-level binding energy from a ground state and a core-hole run, 2 runs (36 atoms, 4×4×4 k-mesh, spin-polarised): 28 to 47 min each on 16 vCPUs (AMD EPYC).", "Together these used 22 vCPU-hours.", "Its runs, timed or not, include those on its reference."]}}